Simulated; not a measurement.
{"formula": "Pt2CuAu", "space_group": "R-3m", "property": "relaxed structure and formation energy", "method": {"name": "r²SCAN", "program": "dft", "known_error": "On alloys and other crystals with few anions or none in our tests, it missed measured formation enthalpies by 0.05 eV per atom and volumes by 1.5% on average. Its competing phases and elements may have used any of our builds. Put on one zero, their energies agreed within 0.13 meV per atom in nine of ten, but about one magnetic run in fifty ended in another state."}, "notes": ["A learned potential took the relaxation's first steps, and DFT finished it. No distortion of lower symmetry was looked for, except any that an order of spins or orbitals brings, so the crystal may be unstable against one.", "The values with spin–orbit coupling rest on a further run, with no atom moved. All the others leave it out.", "The hull is built from a list of measured and predicted phases of these elements, in the same method. Most of those were relaxed by a learned potential and then loosely by DFT, which in a few left the potential's cell as it was.", "In our tests the cohesive energies of 22 transition metals missed by 0.4 eV per atom on average, and a compound carries its elements' errors in proportion.", "The states at the Fermi level are averaged over about 0.1 eV.", "The formation energy is relative to fcc Pt, fcc Cu and fcc Au.", "Our list of phases has no other structure of this formula, so none was compared."], "values": {"formation_energy_eV_per_atom": -0.083, "energy_above_hull_meV_per_atom": 33, "cohesive_energy_eV_per_atom": 4.75, "band_gap_eV": 0.0, "states_at_fermi_level_per_eV_per_atom": 0.43, "unenhanced_sommerfeld_coefficient_mJ_per_K2_per_mol_of_atoms": 1.02, "density_g_per_cm3": 18.0, "volume_Å3_per_atom": 15.01, "magnetic_order": "none", "formation_energy_with_spin_orbit_eV_per_atom": -0.079, "band_gap_with_spin_orbit_eV": 0.0, "states_at_fermi_level_with_spin_orbit_per_eV_per_atom": 0.46, "dimensions_of_bonding": 3, "is_polar": false, "nearest_neighbours_Å": {"Pt–Cu": 2.62, "Au–Au": 2.77}, "neighbours": {"Pt": "3 Cu at 2.62 Å, 6 Pt at 2.77 Å and 3 Au at 2.92 Å [cuboctahedron]", "Cu": "6 Pt at 2.62 Å and 6 Cu at 2.77 Å [cuboctahedron]", "Au": "6 Au at 2.77 Å and 6 Pt at 2.92 Å [cuboctahedron]"}, "lowest_mixture_of_other_formulas": [{"formula": "Pt3Cu", "space_group": "Cmmm", "share_of_atoms": 0.5, "formation_energy_eV_per_atom": -0.141, "structure_is_from": "Alexandria"}, {"formula": "PtCu", "space_group": "R-3m", "share_of_atoms": 0.25, "formation_energy_eV_per_atom": -0.184, "structure_is_from": "the Materials Project"}, {"formula": "Au", "share_of_atoms": 0.25}], "energy_above_that_mixture_meV_per_atom": 33}, "structure": {"cell": {"a": 2.771, "c": 27.074}, "sites": [["Pt", "6c", 0, 0, 0.2569], ["Cu", "3a", 0, 0, 0], ["Au", "3b", 0, 0, 0.5]], "relaxed_in": "r²SCAN", "before_relaxation": {"source": "a calculated one from the Alexandria database", "space_group": "R-3m", "cell": {"a": 2.807, "c": 27.118}, "sites": [["Pt", "6c", 0, 0, 0.2563], ["Cu", "3a", 0, 0, 0], ["Au", "3b", 0, 0, 0.5]]}}, "notes_on_the_results": {"notes": ["The relaxed crystal is itself among the listed phases, one from Alexandria.", "No lower state came from starting with parallel spins. The first, coarse run had moments, which died in the relaxation."]}, "run_times": {"relaxation_and_ground_state": ["The learned potential PET-MAD, first guess at the structure, which DFT may not use (4 atoms): 12 s on 4 vCPUs (AMD EPYC).", "r²SCAN single point, 4 runs (4 atoms): from 7 s (128 k-points, spin-polarised) to 12 s (675 k-points, spin-polarised, light settings) on 4 vCPUs (AMD EPYC), summing to 36 s.", "r²SCAN relaxation, 2 runs (4 atoms, 675 k-points, spin-polarised, 5 steps): 18 to 19 s each on 4 vCPUs (AMD EPYC).", "r²SCAN relaxation (4 atoms, 3,456 k-points, 5 steps): 17 s on 16 vCPUs (AMD EPYC).", "r²SCAN single point with band energies (4 atoms, 784 k-points, bands at 338 k-points): 16 s on 4 vCPUs (AMD EPYC).", "r²SCAN single point with density of states (4 atoms, 2,646 k-points): 20 s on 4 vCPUs (AMD EPYC).", "r²SCAN+SOC single point with density of states (4 atoms, 2,646 k-points): 21 s on 16 vCPUs (AMD EPYC).", "Together these used 18 vCPU-minutes."]}}